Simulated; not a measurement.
{"formula": "AuBi", "space_group": "Fm-3m", "property": "Bader charges", "method": {"name": "r²SCAN+rVV10, with Bader's analysis of the density", "program": "our DFT code", "known_error": "In our tests on over 100 crystals, our DFT code's and VASP's mean charges of an element differed by 0.01 e in the median, and by about 0.3 e at most, in perchlorates, where our DFT code's match a calculation with all the electrons."}, "notes": ["A Bader charge is not an oxidation state: in a salt it's usually smaller, and in an alloy it also counts how the atoms share the space.", "Our own script averages the atoms' charges, and gives any maximum of the density on a bond between two like atoms of a non-metal or metalloid to those atoms.", "Electrons between the atoms, as in an electride, count as an atom's unless the density has a maximum there.", "The values leave out spin–orbit coupling."], "structure": {"cell": {"a": 5.849}, "sites": [["Au", "4a", 0, 0, 0], ["Bi", "4b", 0.5, 0.5, 0.5]], "relaxed_in": "r²SCAN+rVV10", "starting_structure": "a calculated one from the Alexandria database"}, "values": {"mean_charges_e": {"Au": -0.61, "Bi": 0.61}, "mean_basin_volumes_Å3": {"Au": 25.4, "Bi": 24.6}}, "ground_state": {"method": "r²SCAN+rVV10", "program": "our DFT code", "energy_above_hull_meV_per_atom": 34, "magnetic_order": "none"}, "notes_on_the_results": {"notes": ["The remaining notes are on the crystal's structure and ground state.", "The crystal lies 34 meV per atom above another structure of this formula, one from Alexandria in space group P6_3/mmc."]}, "run_times": {"this_property": ["Our DFT code, r²SCAN+rVV10 single point with Bader charges (2 atoms, 16×16×16 k-mesh): 11 s on 4 vCPUs (Intel Xeon)."]}}